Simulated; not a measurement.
{"formula": "LaOsO5", "space_group": "C2/c", "property": "effective masses", "method": {"name": "r²SCAN without spin–orbit coupling or phonons, as the bare bands' conductivity masses, averaged over each edge's carriers at 300 K", "program": "The DFT code and BoltzTraP2 26.3.1", "known_error": "We have no test on magnets, whose masses depend strongly on the functional."}, "notes": ["A carrier's mass is the harmonic mean over directions.", "The distance to the next band is the least at one k-point, among the states within 0.1 eV of the edge.", "Spin–orbit coupling on its heavy atoms can change the masses markedly.", "The moments are held in their order, which a real crystal may have lost at 300 K. Another order, even of nearly the same energy, can halve or double a heavy mass.", "Values are capped at 50 mₑ. A heavier mass is only rough, and the interpolation's noise can make it far too light.", "Coordinates of k are in the reciprocal axes of the conventional cell.", "The remaining notes are on the crystal's structure and ground state.", "With spin–orbit coupling a gap in r²SCAN is usually too narrow, so it needn't be nearer the real one than the gap without.", "The magnetic orders were compared without spin–orbit coupling, which is strong on Os, and can change which is lowest.", "r²SCAN can choose the wrong magnetic order, or give one to a crystal that really has none."], "caution": "Some of these results are doubtful; see the notes after them.", "values": {"electron_mass_mₑ": 2.3, "electron_masses_by_direction_mₑ": {"normal to the bc plane": 1.3, "along b": 2.9, "along c": 5.7}, "electron_density_of_states_mass_mₑ": 4.6, "effective_density_of_conduction_states_at_300_K_per_cm3": 2.4e+20, "conduction_bottom_at": "near k = (0.21, 0.27, −0.42)", "distance_to_the_next_conduction_band_of_its_spin_eV": 0.03, "hole_mass_mₑ": 1.4, "hole_masses_by_direction_mₑ": {"along c": 0.64, "along b": 1.9, "normal to the bc plane": "over 50"}, "hole_density_of_states_mass_mₑ": 5.1, "effective_density_of_valence_states_at_300_K_per_cm3": 2.9e+20, "valence_top_at": "zone-boundary point k = (1, 0, −0.5)", "distance_to_the_next_valence_band_of_its_spin_eV": 0.98}, "structure": {"cell": {"a": 9.315, "b": 6.62, "c": 7.612, "beta": 114.12}, "sites": [["La", "4e", 0, 0.4529, 0.25], ["Os", "4a", 0, 0, 0], ["O", "4e", 0, 0.0695, 0.25], ["O", "8f", 0.0104, 0.2851, 0.9683], ["O", "8f", 0.2085, 0.0134, 0.6065]], "relaxed_in": "r²SCAN", "starting_structure": "a calculated one from the Alexandria database"}, "ground_state": {"method": "r²SCAN", "program": "dft", "energy_above_hull_meV_per_atom": 71, "magnetic_order": "antiferromagnetic"}, "notes_on_the_results": {"notes": ["The conduction band comes within 0.02 eV of its bottom at a point near k = (0.21, 0.27, −0.43) too.", "Holes, whose edge lies at the zone-boundary point k = (1, 0, −0.5): 0.64 mₑ along c, 1.88 along b and 690 normal to the bc plane, with a harmonic mean of 1.43. Their density-of-states mass, with all bands and valleys, is 5.12 mₑ. At the edge's own wavevector, the next band of its spin lies 1.45 eV lower. Among the states within 0.1 eV of the edge, that vertical distance falls to about 0.98 eV.", "The gap of these bands, 0.59 eV, is well under HSE06's, 1.75, but HSE06 can overstate the gaps of such compounds, so either may be the nearer.", "The real crystal may be a metal, without these band edges.", "A check of the slopes at some points suggests that the interpolation makes the electrons about 10% too heavy.", "The remaining notes are on the crystal's structure and ground state.", "Without a U, the gap in r²SCAN of a compound with moments on an open d shell can be several times too narrow."]}, "run_times": {"this_property": ["r²SCAN single point with band energies, 6 runs (14 atoms, 192 k-points, spin-polarised): from 17 s (bands at 1 k-point) to 57 s (bands at 320 k-points) on 16 vCPUs, summing to 3.8 min.", "BoltzTraP2, band interpolation and Boltzmann transport (14 atoms, 10 bands, 658 irreducible k-points): 19 s on 4 vCPUs (AMD EPYC).", "Together these used 61 vCPU-minutes."]}}